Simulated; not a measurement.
{"material": "amorphous SiO₂/largely crystalline HfO₂ with an oxide layer of Gd", "family": "dipole layers between amorphous silica and largely crystalline hafnia", "design": {"dopant": "Gd", "codopant": null, "share": 50}, "added_cations_1e14_per_cm2": {"Gd": 7.26}, "method": "Learned potentials made this structure. NEP89 quenched the two films, and PET-MAD relaxed them, and then, with every mass set to 25 u, melted the middle of the stack at 5000 K, held it at 3200 K for 4.5 ps, cooled it to 1400 K in 9 ps and then to 100 K, and relaxed it. r²SCAN in VASP at 420 eV (PAW, Γ point, dipole correction) then relaxed it for up to 12 steps, towards 0.12 eV/Å. Atoms tagged 0 stayed where the potentials put them, and those tagged 2 moved as one body. A threshold shift is the vacuum step of a blank, which is the same stack with a layer of HfO₂, less this stack's. The learned potential is poor for open 4f shells, so it melted Y in place of Gd, and only the DFT relaxation tells the two apart. There Gd is trivalent, with its 4f electrons held in the core, so their levels are left out of the gap. Our DFT code has no PAW file of Eu, Gd or Yb with 4f in the core, so VASP calculated these cells. The undoped ones are our DFT code's.", "check_against_measurements": "This method missed its check: for six elements, differences between mean shifts were 0.32 V off, where 0.25 was allowed and predicting no change gives 0.44. That supports a large change's direction, and not its size. The other quantities are unchecked. Measured with Gd alone, in other stacks: about −0.35 V from a cap of unknown dose, though +0.11 V without the gate's silicon overlayer (Caraveo-Frescas et al., Applied Physics Letters, 2012).", "limits": "There is no silicon channel, gate metal or fixed charge, and the layer was put at the interface by hand. The potentials have no explicit long-range electrostatics. PET-MAD's energies favour large dipoles more than r²SCAN's do, so it probably exaggerates differences between layers. The slab's free faces can set its gap. The melt's height is fixed by an assumed volume for each oxide, which the added thickness mostly repeats.", "note": "This is one small glass. Its step scatters from glass to glass by 0.6 to 1.2 V, depending on the layer, so only the mean of many is a prediction. A state's shares are of its weight inside VASP's PAW spheres, and another division would give other shares.", "zero_of_the_shifts": "The blank only adds HfO₂ to HfO₂, which should shift nothing, yet its vacuum step lies 0.26 ± 0.05 V from that of the stack with no layer, for an unknown cause. So the zero of these shifts is unsure by about that much, and those from the blank were mostly more negative than the measured ones.", "threshold_shift_of_all_cells_V": {"mean": -0.396, "standard_error": 0.07, "cells": 127, "mean_from_the_stack_with_no_layer": -0.132}, "r2SCAN": {"vacuum_step_hafnia_less_silica_eV": -1.434, "slab_gap_eV": 4.553, "highest_filled_state_shares": {"Si": 0.0, "O": 0.95, "Hf": 0.01, "Gd": 0.04}, "lowest_empty_state_shares": {"Si": 0.0, "O": 0.14, "Hf": 0.85, "Gd": 0.01}, "threshold_shift_V": -0.26, "largest_force_left_eV_per_angstrom": 0.242, "dopants": {"Gd": {"effective_coordination_number": 5.6, "oxygen_bond_angstrom": 2.3, "share_of_its_oxygens_on_Si": 0.5, "share_of_its_oxygens_on_Hf": 0.71}}, "Si_O_Si_bridges": 40, "oxygens_on_one_Si": 16, "O_O_bonds": 0}, "structure_from_the_learned_potentials": {"cell_angstrom": [10.5, 10.5, 29.0], "elements": "Si O O O O O Si O O O O O Si Si O Si O O O Si O O O Si O Si Si Si O O Si Si O Si Si Si O O O Si Si O Si O O Si O O O O O Si O Si O O O O Si O Si O Si O O O O O O O O O O O O O O O Hf Hf O O O O O Hf Hf Hf Hf O O O O O O O Hf O Hf Hf O Hf O Hf Hf O O O O O Hf O O O O O O Hf O O O Hf O O Hf Hf O Hf O O Hf O Hf Hf O Hf O O O O O O Hf Hf O Gd O O Gd Gd Gd O Gd O O Gd Gd O Gd O O O O O", "tags": "11011111001111111000010010000111011000100000100000101010101000101110011111122212122121211121221121222221222111211212211212111112221221221112221111111111111111111111", "positions_angstrom": [[10.025, 3.184, 13.251], [1.136, 4.691, 9.522], [5.498, 1.942, 7.632], [6.273, 9.222, 11.799], [5.707, 6.647, 11.216], [3.188, 0.226, 11.873], [1.98, 6.109, 9.236], [9.258, 1.885, 12.781], [8.62, 5.064, 6.532], [3.021, 6.167, 7.838], [3.766, 2.655, 12.456], [7.913, 7.816, 10.404], [6.352, 8.065, 10.678], [6.455, 5.498, 12.124], [9.486, 9.168, 12.282], [10.152, 7.742, 12.534], [7.065, 0.012, 17.211], [2.45, 4.68, 5.629], [6.457, 4.384, 7.861], [3.416, 8.642, 6.093], [3.221, 0.674, 7.272], [8.495, 5.797, 8.959], [1.993, 8.897, 6.889], [6.089, 3.212, 6.81], [1.269, 7.756, 12.572], [8.752, 9.887, 7.154], [2.376, 6.126, 6.324], [6.188, 8.374, 7.644], [5.011, 3.895, 5.806], [1.92, 2.555, 10.89], [2.585, 6.907, 12.21], [3.193, 1.667, 11.226], [9.232, 0.253, 5.855], [8.648, 6.378, 10.46], [0.661, 3.452, 10.529], [0.744, 7.982, 7.416], [3.233, 3.182, 7.625], [9.786, 8.64, 7.327], [0.997, 7.386, 8.917], [7.53, 5.58, 7.648], [8.826, 3.444, 6.434], [0.48, 1.343, 7.472], [0.002, 1.269, 5.913], [3.533, 9.895, 5.063], [2.725, 6.428, 10.654], [3.462, 3.5, 6.026], [7.404, 2.807, 5.962], [4.726, 8.61, 7.026], [8.807, 0.345, 8.474], [3.287, 2.171, 5.119], [9.001, 1.422, 16.125], [3.953, 1.818, 8.174], [3.733, 5.426, 15.9], [2.821, 0.724, 5.666], [3.746, 7.886, 12.794], [9.991, 2.781, 5.506], [2.784, 5.705, 13.34], [9.069, 2.975, 7.975], [8.202, 10.484, 16.002], [6.768, 6.92, 7.226], [9.789, 1.638, 8.533], [0.836, 6.633, 6.486], [5.323, 2.75, 12.941], [7.237, 9.408, 6.98], [3.978, 1.627, 9.769], [10.213, 2.222, 9.963], [10.495, 4.017, 11.903], [3.229, 7.18, 5.412], [1.272, 0.677, 5.152], [10.01, 6.713, 11.231], [9.557, 7.23, 13.99], [5.832, 8.539, 9.223], [3.913, 0.13, 18.229], [8.981, 5.364, 20.165], [9.061, 1.99, 20.287], [10.121, 5.393, 23.888], [2.064, 5.399, 23.927], [7.632, 3.651, 22.119], [2.596, 1.743, 18.345], [0.916, 0.143, 23.508], [6.356, 9.167, 19.727], [10.158, 3.643, 21.931], [2.065, 8.892, 23.927], [8.843, 8.962, 16.365], [4.866, 5.405, 23.869], [0.06, 0.189, 19.845], [3.496, 8.898, 22.393], [10.334, 3.703, 19.873], [3.659, 7.131, 14.839], [3.818, 8.91, 20.281], [4.867, 1.904, 23.871], [3.918, 7.338, 18.22], [10.158, 7.145, 21.931], [4.907, 7.15, 21.91], [1.086, 2.086, 19.662], [3.693, 3.532, 18.271], [8.749, 5.401, 22.415], [6.156, 1.949, 19.539], [8.749, 1.901, 22.415], [0.916, 7.146, 23.51], [7.634, 7.153, 22.12], [6.157, 0.153, 23.503], [4.866, 8.902, 23.867], [2.556, 8.901, 18.654], [0.918, 3.644, 23.51], [2.378, 0.145, 22.109], [4.906, 3.648, 21.914], [9.569, 3.601, 17.979], [1.286, 7.391, 18.109], [3.834, 5.462, 20.227], [6.159, 3.652, 23.502], [6.698, 7.229, 18.263], [9.266, 7.116, 18.207], [7.306, 5.402, 23.932], [1.798, 2.529, 16.638], [2.381, 3.648, 22.112], [10.121, 8.901, 23.887], [7.992, 8.877, 18.483], [5.164, 3.254, 14.482], [2.068, 1.894, 23.927], [7.016, 3.834, 17.367], [6.159, 7.152, 23.499], [1.124, 8.875, 20.14], [9.18, 0.071, 18.526], [5.208, 7.136, 19.715], [7.802, 5.531, 18.246], [3.698, 1.854, 20.283], [3.498, 1.897, 22.395], [7.309, 1.904, 23.937], [7.63, 0.154, 22.121], [10.494, 3.251, 16.118], [7.306, 8.904, 23.933], [3.497, 5.4, 22.395], [5.12, 0.228, 19.835], [2.378, 7.148, 22.108], [8.748, 8.903, 22.413], [9.045, 8.736, 20.266], [1.056, 5.271, 19.621], [2.084, 7.912, 15.585], [4.905, 0.151, 21.914], [10.126, 1.894, 23.883], [10.157, 0.141, 21.928], [0.019, 7.104, 19.796], [4.957, 3.678, 19.802], [0.882, 2.975, 14.176], [0.041, 7.196, 16.109], [1.401, 0.03, 18.232], [0.802, 5.076, 16.292], [7.403, 7.754, 14.814], [8.08, 0.213, 12.461], [2.913, 3.871, 14.586], [5.227, 8.392, 14.894], [2.625, 5.521, 17.922], [6.011, 1.314, 12.783], [7.605, 10.134, 14.522], [4.704, 9.839, 13.122], [7.944, 1.925, 18.246], [7.914, 5.344, 11.467], [7.064, 4.317, 15.241], [6.519, 5.949, 13.688], [7.924, 6.078, 16.18], [6.268, 5.222, 19.621], [5.913, 3.976, 12.056], [9.123, 3.871, 14.488]]}, "structure_after_r2SCAN": {"cell_angstrom": [10.5, 10.5, 29.0], "elements": "Si O O O O O Si O O O O O Si Si O Si O O O Si O O O Si O Si Si Si O O Si Si O Si Si Si O O O Si Si O Si O O Si O O O O O Si O Si O O O O Si O Si O Si O O O O O O O O O O O O O O O Hf Hf O O O O O Hf Hf Hf Hf O O O O O O O Hf O Hf Hf O Hf O Hf Hf O O O O O Hf O O O O O O Hf O O O Hf O O Hf Hf O Hf O O Hf O Hf Hf O Hf O O O O O O Hf Hf O Gd O O Gd Gd Gd O Gd O O Gd Gd O Gd O O O O O", "tags": "11011111001111111000010010000111011000100000100000101010101000101110011111122212122121211121221121222221222111211212211212111112221221221112221111111111111111111111", "positions_angstrom": [[10.172, 3.35, 13.09], [1.229, 4.692, 9.425], [5.498, 1.942, 7.632], [6.615, 9.186, 11.77], [5.938, 6.658, 11.004], [3.313, 0.412, 12.055], [2.041, 6.126, 9.199], [9.327, 2.087, 12.665], [8.62, 5.064, 6.532], [3.021, 6.167, 7.838], [4.066, 2.876, 12.203], [8.116, 7.921, 10.144], [6.567, 8.116, 10.576], [6.664, 5.62, 12.034], [9.943, 9.355, 11.876], [10.516, 7.913, 12.218], [7.638, 0.203, 16.882], [2.45, 4.68, 5.629], [6.457, 4.384, 7.861], [3.416, 8.642, 6.093], [3.221, 0.674, 7.272], [8.5, 5.722, 8.976], [1.993, 8.897, 6.889], [6.089, 3.212, 6.81], [1.62, 7.832, 12.383], [8.752, 9.887, 7.154], [2.376, 6.126, 6.324], [6.188, 8.374, 7.644], [5.011, 3.895, 5.806], [1.98, 2.608, 10.943], [2.941, 6.998, 12.036], [3.294, 1.76, 11.231], [9.232, 0.253, 5.855], [8.852, 6.488, 10.362], [0.751, 3.485, 10.443], [0.744, 7.982, 7.416], [3.233, 3.182, 7.625], [9.786, 8.64, 7.327], [1.053, 7.403, 8.898], [7.53, 5.58, 7.648], [8.826, 3.444, 6.434], [0.48, 1.343, 7.472], [0.002, 1.269, 5.913], [3.533, 9.895, 5.063], [2.929, 6.438, 10.515], [3.462, 3.5, 6.026], [7.404, 2.807, 5.962], [4.726, 8.61, 7.026], [8.807, 0.345, 8.474], [3.287, 2.171, 5.119], [9.534, 1.604, 15.752], [3.953, 1.818, 8.174], [4.464, 5.435, 15.551], [2.821, 0.724, 5.666], [4.134, 7.997, 12.523], [9.991, 2.781, 5.506], [3.219, 5.795, 13.126], [9.069, 2.975, 7.975], [8.721, 10.676, 15.615], [6.768, 6.92, 7.226], [9.789, 1.638, 8.533], [0.836, 6.633, 6.486], [5.647, 2.791, 12.643], [7.237, 9.408, 6.98], [3.982, 1.586, 9.75], [10.304, 2.212, 9.933], [10.541, 4.173, 11.72], [3.229, 7.18, 5.412], [1.272, 0.677, 5.152], [10.285, 6.84, 10.981], [9.908, 7.44, 13.67], [5.873, 8.627, 9.215], [4.565, 0.343, 17.729], [9.65, 5.592, 19.74], [9.758, 2.199, 19.826], [10.812, 5.608, 23.392], [2.755, 5.614, 23.431], [8.323, 3.866, 21.623], [3.282, 1.972, 17.893], [1.607, 0.359, 23.012], [7.009, 9.383, 19.32], [10.85, 3.858, 21.434], [2.756, 9.108, 23.431], [9.377, 9.161, 15.97], [5.557, 5.62, 23.373], [0.757, 0.434, 19.368], [4.188, 9.113, 21.896], [10.977, 3.942, 19.418], [4.343, 7.13, 14.499], [4.462, 9.141, 19.798], [5.558, 2.119, 23.374], [4.577, 7.578, 17.762], [10.849, 7.36, 21.435], [5.598, 7.365, 21.414], [1.716, 2.356, 19.126], [4.421, 3.689, 17.791], [9.44, 5.616, 21.919], [6.82, 2.1, 19.237], [9.44, 2.116, 21.918], [1.608, 7.361, 23.013], [8.325, 7.368, 21.623], [6.848, 0.368, 23.006], [5.557, 9.117, 23.37], [3.203, 9.12, 18.171], [1.609, 3.86, 23.013], [3.069, 0.36, 21.613], [5.597, 3.863, 21.418], [10.018, 3.927, 17.574], [1.922, 7.608, 17.689], [4.504, 5.65, 19.702], [6.85, 3.867, 23.006], [7.342, 7.466, 17.855], [9.898, 7.3, 17.751], [7.997, 5.618, 23.436], [2.332, 2.737, 16.231], [3.072, 3.863, 21.616], [10.812, 9.116, 23.39], [8.63, 9.077, 18.076], [5.533, 3.111, 14.235], [2.759, 2.109, 23.431], [7.3, 4.034, 17.335], [6.85, 7.368, 23.003], [1.781, 9.114, 19.664], [9.854, 0.242, 18.096], [5.86, 7.394, 19.274], [8.415, 5.744, 17.93], [4.334, 2.041, 19.787], [4.189, 2.112, 21.899], [8.0, 2.119, 23.441], [8.321, 0.369, 21.624], [10.973, 3.445, 15.782], [7.997, 9.119, 23.437], [4.188, 5.615, 21.898], [5.743, 0.418, 19.358], [3.069, 7.363, 21.611], [9.439, 9.118, 21.917], [9.704, 8.906, 19.806], [1.681, 5.488, 19.173], [2.781, 7.933, 15.264], [5.596, 0.366, 21.417], [10.817, 2.11, 23.387], [10.848, 0.356, 21.432], [0.672, 7.342, 19.331], [5.761, 3.909, 19.252], [1.127, 3.098, 13.846], [0.683, 7.351, 15.669], [2.073, 0.261, 17.781], [1.413, 5.216, 15.828], [7.855, 7.901, 14.562], [8.416, 0.323, 12.023], [3.29, 3.919, 14.354], [5.701, 8.556, 14.68], [3.323, 5.724, 17.563], [6.263, 1.362, 12.306], [8.043, 10.321, 14.176], [5.036, 9.994, 13.047], [8.564, 2.102, 17.908], [8.21, 5.68, 11.621], [7.223, 4.419, 15.131], [6.504, 6.089, 13.592], [8.328, 6.15, 15.882], [6.957, 5.566, 19.366], [6.301, 4.06, 11.88], [9.408, 4.078, 14.371]]}, "run_times": ["melt and quench of 2 cells with the learned potential PET-MAD, 64 runs (164 atoms): 2,354 to 4,982 s each on 4 vCPUs (AMD EPYC, Intel Xeon).", "r²SCAN relaxation in VASP, 128 runs (164 atoms): 1,077 to 14,718 s each on 16 vCPUs (AMD EPYC, Intel Xeon).", "HSE06 single point in VASP, 4 runs (164 atoms): 1,086 to 1,858 s each on 16 vCPUs (AMD EPYC)."]}